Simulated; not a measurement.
{"formula": "Mg2Co3O8", "space_group": "P-1", "property": "magnetic ground state among collinear orders", "method": {"name": "r²SCAN+U (U = 2.3 eV on Co)", "program": "dft", "known_error": "On oxides and halides with a U in our tests, it told rightly whether a magnet has a net moment or is an antiferromagnet in 158 of 184, missed measured ordered moments by 0.3 μB on average, and gave an order to 10 of 11 that really have none. Its competing phases and elements may have used any of our builds. Put on one zero, their energies agreed within 0.13 meV per atom in nine of ten, but about one magnetic run in fifty ended in another state."}, "notes": ["The moments are spins alone, and a site's is that within a sphere whose radius is about 0.4 of its atom's shortest bond.", "A label such as Co1 counts that element's sites, in the structure's order.", "In our tests on oxides, the gap in r²SCAN with a U missed measured ones by 0.5 eV on average, and was about as often too wide as too narrow.", "With a U, an order of the d orbitals can distort a crystal far more than it really does."], "caution": "Some of these results are doubtful; see the notes after them.", "values": {"magnetic_order": "antiferromagnetic", "kind_of_order_is_decided_in_this_method": true, "net_moment_μB_per_formula_unit": 0.0, "site_moments_μB": {"Co1": [0.9, -0.9], "Co2": [0.8, -0.8], "O3": [0.08, -0.08], "O4": [0.19, -0.19]}, "list_of_orders": [{"order": "the ground state's order (spins opposed in all of the Co2–Co2 pairs at 2.72 Å, none of the Co1–Co2 pairs at 2.77 Å, none at 2.79 Å and all of the Co2–Co2 pairs at 4.99 Å)", "energy_meV_per_magnetic_atom": -4.2}, {"order": "spins opposed in none of the Co2–Co2 pairs at 2.72 Å, none of the Co1–Co2 pairs at 2.77 Å, all at 2.79 Å and all of the Co2–Co2 pairs at 4.99 Å", "energy_meV_per_magnetic_atom": -3.9}, {"order": "spins opposed in all of the Co2–Co2 pairs at 2.72 Å, none of the Co1–Co2 pairs at 2.77 Å, none at 2.79 Å and none of the Co2–Co2 pairs at 4.99 Å", "energy_meV_per_magnetic_atom": -3.7}, {"order": "parallel spins", "energy_meV_per_magnetic_atom": 0}]}, "structure": {"cell": {"a": 4.752, "b": 5.6, "c": 5.744, "alpha": 61.2, "beta": 72.34, "gamma": 89.64}, "sites": [["Mg", "2i", 0.1602, 0.7207, 0.5518], ["Co", "1a", 0, 0, 0], ["Co", "2i", 0.4954, 0.2587, 0.9977], ["O", "2i", 0.0975, 0.6644, 0.2201], ["O", "2i", 0.1007, 0.1161, 0.2225], ["O", "2i", 0.4147, 0.1, 0.79], ["O", "2i", 0.4356, 0.5967, 0.7877]], "relaxed_in": "r²SCAN+U (U = 2.3 eV on Co)", "starting_structure": "a calculated one from the Materials Project"}, "ground_state": {"method": "r²SCAN+U", "program": "dft", "energy_above_hull_meV_per_atom": 90}, "notes_on_the_results": {"notes": ["By their coarse meshes of k-points, the list's energies can be several meV off.", "The crystal's relaxation began in space group C2/m with 13 atoms in the primitive cell, and didn't keep that symmetry.", "Another structure of this formula, one from the Materials Project in space group P6_3mc, lies 12 meV per atom below the crystal.", "Spins are opposed in all of the Co2–Co2 pairs at 2.72 Å and in none of the Co1–Co2 pairs at 2.77 Å. The spins form (010) layers 1.2 to 2.3 Å apart, three up and three down.", "This is the lowest state found from 23 collinear starts. The list's distances and energies, per Co, are from rougher runs with fewer k-points, on the structure relaxed from parallel spins. With the two compared states relaxed and with the full k-points, this state lies 4.3 meV per Co below parallel spins. The list leaves out further states, from −3.1 up.", "The electrons with a U may settle in several states, and this is the lowest that a search found in this cell. The orbitals with a U have less symmetry than the starting structure, and the atoms were free to follow. A run that starts from free atoms' orbitals, with high parallel spins, ends instead in another insulating state with moments of 2.4 μB. That lies 98 meV per atom above the lowest state that a search of the orbitals finds, with both on a starting guess that a learned potential had relaxed and DFT hadn't."]}}